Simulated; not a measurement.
{"what": "the B 1s, O 1s and Si 2p XPS lines at a defect", "defect": "a dangling bond on Si, backed by two O and one Si", "passivant": "B in place of the Si", "place": "1.4 Å into the amorphous SiO₂ from interface 1, strained Si₀.₇₅Ge₀.₂₅(110) under SiO₂", "stack": "SiO₂ on strained Si₀.₇₅Ge₀.₂₅(110)", "series": ["XPS lines: one dangling bond's passivants (at H123, a dangling bond on Si, backed by two O and one Si) in a stack of SiO₂ on strained Si₀.₇₅Ge₀.₂₅(110), by the passivant", "XPS lines: B in place of the Si on the dangling bonds in a stack of SiO₂ on strained Si₀.₇₅Ge₀.₂₅(110)", "XPS lines: B in place of the X (X is the site's own atom), at the dangling bond that H123 leaves in a stack of SiO₂ on Si(110), and in stacks of the same bonding, by the channel's share of Ge"], "model": "The clean cell has 231 atoms and is 10.9 × 11.5 Å in the plane. It repeats 19 Å of Si₀.₇₅Ge₀.₂₅ and 12 Å of amorphous SiO₂, with no vacuum. In the plane the Si₀.₇₅Ge₀.₂₅ has r²SCAN's lattice constant of Si (a = 5.444 Å). The alloy has its share of Ge in each plane, at random, but its atoms that bond to the film's anions are all Si, and so are those that bear H. Its band edges are those of a 16-atom cell, which in r²SCAN lay within 0.06 eV (about 10% of the gap) of the mean of six random 64-atom ones. The film is one small, fully bonded network of about 2.3 g/cm³, which stands in for the glass. The channel's atoms with one, two and three bonds to O number 10, 1 and 0 at interface 1, and 10, 0 and 0 at interface 2. The cell has the bonds of a model of SiO₂ on Si(110). That is one of 48 networks that were annealed by switching bonds under a model of springs, with six H atoms on chosen sorts of site. The learned potential PET-MAD relaxed the lowest, and r²SCAN chose among eight for a low energy, a clean gap, a small field in the channel and a usual density. The cell was aged until 47 anneals and pushes with PET-MAD proposed nothing that r²SCAN put 0.01 eV lower. r²SCAN then relaxed its atoms and its period. A real interface has many local structures, and this is only one.", "method": "XPS binding energies by ΔSCF in VASP 6.6.1, with plane waves to 420 eV and PAW potentials, in the screened hybrid HSE06, the meta-GGA r²SCAN and the GGA PBEsol, each self-consistent. A binding energy is the total energy with one core electron taken from one atom, less the ground state's, with the atoms held. The valence electrons relax about the hole. The hole is spherical and has no spin, and the other core electrons are frozen, so there are no multiplets, spin–orbit splittings, satellites or widths. The structures were relaxed beforehand in our DFT code's HSE06. The runs have the one k-point (¼, ¼, ¼). The electron leaves the cell, and the hole's periodic images are removed by this study's own solution of Komsa and Pasquarello's model, with the layers' calculated optical permittivities. That leaves a lone hole at its nearest interface, with the thick layer on each side going on for ever, and with any layer of under 8.5 Å between them as it is. No layer has free carriers. The defect has the lowest form that a search found near its site, from starts that were built by rule or proposed by learned potentials. It's named as it was built, and its bonds show what it became. Only a few of the added and near atoms have a hole. Most near ones were picked for a bond to an added atom or for the largest change of their potential in our DFT code, so they aren't typical. Each charge has the spin that a search for lower electronic states found in our DFT code, and keeps it with the hole. Of the charges that stayed at the defect, those given are up to three that HSE06 has lowest as the Fermi level crosses the gap of Si₀.₇₅Ge₀.₂₅, with the one at its top, and the neutral one of a bare O vacancy. None under −4 was tried, and those over +4 only for some impurities and added protons. The defect's own images are removed by that model too, with static permittivities, and its cell is lined up with the clean stack at the far atoms. The PAW files are B_GW, Ge_d_GW, H, O and Si_GW. VASP's warning from BRMIX comes once, as a charged cell's run starts from neutral atoms' densities, and is harmless there. Where mixing didn't settle, a run went on by direct minimisation, and any error from FEXCP is that first try's.", "known_errors": "Against measurements, this study's HSE06 values (r²SCAN's at metals) were off on average by 0.32 eV (28.4%) in 55 shifts of atoms at interfaces or defects (with the right sign in 50 of the 51 of 0.3 eV or more), 0.33 eV (12.1%) in 16 shifts between layers (with the right sign in 16 of the 16 of 0.3 eV or more) and 0.42 eV (42% of a typical shift of 1 eV) in 38 lines counted from another element's or from a metal's Fermi level. Our marks are 25% with nine right signs in ten for each of the first two groups, and 0.5 eV for the third. By those, the first misses. Without GeO₂'s values, whose miss led us to change Ge's PAW file, the first group was 0.29 eV (26.6%) off, and the first misses. 49 more measured values have no calculated one. A measured peak's assignment to a bonding is itself often inferred, and some were measured on another shell, as Ga's and Ge's 3d. Of the shifts in the first two groups, O's 12 were 0.50 eV (32.1%) off; Si's 36 were 0.20 eV (10.8%) off. As a test of the frozen core, HSE06's shifts between gas molecules were set against all-electron ΔSCF in PySCF: B 1s was, in one shift, 0.33 eV (7%) too large; O 1s was, on average over 15 shifts, 0.02 eV (1%) off; Si 2p was, on average over 5 shifts, 0.26 eV (12%) too large. In r²SCAN, a cell of twice the area moved six shifts in three clean stacks by up to 0.04 eV (4% of a shift of 1 eV), and a 4 × 4 mesh of k-points by up to 0.01. A shift between two layers includes this model's interface dipole. Its error can only be judged from the band offsets, which have the functional's own error too. Over this study's defects the size checks average 0.02, 0.03 and 0.07 eV at charges 0, ±1 and ±2 (about 9, 3 and 6% of the initial-state changes), though far-reaching forms have none. At ±3 and ±4, where few have one, the correction for the defect's images averages 0.4 eV (25%). No higher charge has one, so those are the least sure. ", "notes": ["No value is given where the far atoms' levels don't move as a lone hole would move them, so that its images can't be removed. That is so in PBEsol for B232 in charge 0."], "conventions": "A shift is positive where the binding energy is higher, and counts from a layer's mean line in the clean stack: O 1s from that of the amorphous SiO₂ and Si 2p from that of the Si₀.₇₅Ge₀.₂₅. A mean line is that of the layer's regular inner atoms, with their mean initial state and the mean screening of up to three of them. A shift's initial-state part is that of the core's Kohn–Sham level in the ground state, and its final-state part is the rest, which comes from how the hole is screened. Each binding energy is calculated as a difference from the same line in a gas, and put on an absolute scale by the measured B 1s at 202.85 eV in BF₃ (as given in Beach, Lawrence Berkeley Laboratory report LBL-19459, 1985), O 1s at 539.9 eV in H₂O (as given in Huang, J. Chem. Theory Comput., 20, 7990, 2024) and Si 2p at 107.3 eV in SiH₄ (as given in Ozaki, arXiv:1607.05544, 2016). A shift uses no measured value. The valence edge of Si₀.₇₅Ge₀.₂₅ is its bulk's, at the layer's middle in the clean stack, in each functional's own bands, and a crystal's includes spin–orbit coupling. Its distance from this cell's last filled level is our DFT code's, with r²SCAN's for PBEsol. A measurement from the Fermi level is higher by that level's height over the edge. An IAO charge is an atom's charge in our DFT code's intrinsic atomic orbitals, in HSE06, without the hole. Atoms keep their numbers in the clean stack. A depth counts from the plane that divides two layers, which an interface's own atoms can lie on either side of. Both interfaces are strained Si₀.₇₅Ge₀.₂₅(110) under SiO₂. Added atoms follow the last. A change is an atom's binding energy with the defect, less its own in the clean stack. Places in Å count from the defect's centre, with z across the layers.", "mean_lines_of_the_clean_stack": [{"line": "Si 2p", "layer": "Si₀.₇₅Ge₀.₂₅", "inner_atoms": 54, "of_which_a_hole_counts_in_the_mean": 1, "shift_eV": "the zero", "Si 2p binding energy from the valence edge of Si₀.₇₅Ge₀.₂₅, eV": {"HSE06": 99.41, "r²SCAN": 99.53, "PBEsol": 99.83}, "standard_deviation_of_their_initial_state_shifts_in_PBEsol_eV": 0.06, "slope_of_the_layer's_initial_state_shifts_along_z_in_PBEsol_eV_per_nm": 0.01, "part of the line that is screening by the other layers, in the continuum model, eV": 0.02}, {"line": "Si 2p", "layer": "amorphous SiO₂", "inner_atoms": 17, "of_which_a_hole_counts_in_the_mean": 3, "shift_eV": {"HSE06": 3.91, "r²SCAN": 4.02, "PBEsol": 3.64}, "Si 2p binding energy from the valence edge of Si₀.₇₅Ge₀.₂₅, eV": {"HSE06": 103.31, "r²SCAN": 103.55, "PBEsol": 103.47}, "standard_deviation_of_their_initial_state_shifts_in_PBEsol_eV": 0.13, "slope_of_the_layer's_initial_state_shifts_along_z_in_PBEsol_eV_per_nm": 0.03, "part of the line that is screening by the other layers, in the continuum model, eV": -0.26}, {"line": "O 1s", "layer": "amorphous SiO₂", "inner_atoms": 34, "of_which_a_hole_counts_in_the_mean": 3, "shift_eV": "the zero", "O 1s binding energy from the valence edge of Si₀.₇₅Ge₀.₂₅, eV": {"HSE06": 532.33, "r²SCAN": 532.63, "PBEsol": 532.78}, "standard_deviation_of_their_initial_state_shifts_in_PBEsol_eV": 0.12, "slope_of_the_layer's_initial_state_shifts_along_z_in_PBEsol_eV_per_nm": 0.03, "part of the line that is screening by the other layers, in the continuum model, eV": -0.22}], "the_same_atoms_in_the_clean_stack": [{"atom": "O228", "place": "1.8 Å into the amorphous SiO₂ from interface 1", "bonds_angstrom": {"Si154": 1.612, "Si122": 1.619}, "bond_angles_degrees": [148], "iao_charge": -0.91, "O 1s shift, eV": {"HSE06": -0.72, "r²SCAN": -0.71, "PBEsol": -0.71}, "parts_of_PBEsol's_shift_eV": {"initial_state": -0.08, "final_state": -0.63}}, {"atom": "Si113", "place": "0.9 Å into the Si₀.₇₅Ge₀.₂₅ from interface 1", "bonds_angstrom": {"Si122": 2.335, "Si117": 2.343, "Si118": 2.359, "Ge105": 2.432}, "iao_charge": -0.2, "Si 2p shift, eV": {"HSE06": -0.19, "r²SCAN": -0.2, "PBEsol": -0.2}, "parts_of_PBEsol's_shift_eV": {"initial_state": -0.35, "final_state": 0.15}}], "with_the_defect": [{"charge": "0", "net_spin_moment_mu_B": 0, "Fermi levels at which our DFT code's HSE06 has it lowest of the charges that stayed at the defect, in eV over the valence edge of Si₀.₇₅Ge₀.₂₅ where that layer comes nearest, in a gap of 0.9 eV": [0.0, 0.9], "place": "1.1 Å into the amorphous SiO₂ from interface 1", "new_bonds_angstrom": {"Si113–B232": 2.07, "O189–B232": 1.36, "O228–B232": 1.36}, "atoms_with_a_hole": [{"atom": "B232", "which": "added", "place": "1.1 Å into the amorphous SiO₂ from interface 1", "bonds_angstrom": {"O228": 1.356, "O189": 1.36, "Si113": 2.072}, "bond_angles_degrees": [119, 120, 121], "iao_charge": 0.42, "B 1s binding energy from the valence edge of Si₀.₇₅Ge₀.₂₅, eV": {"HSE06": 191.27, "r²SCAN": 191.38}}, {"atom": "O228", "which": "bonded to the added B", "place": "1.7 Å into the amorphous SiO₂ from interface 1", "bonds_angstrom": {"B232": 1.356, "Si154": 1.632}, "bond_angles_degrees": [141], "iao_charge": -0.67, "O 1s shift, eV": {"HSE06": -0.35, "r²SCAN": -0.38, "PBEsol": -0.36}, "parts_of_PBEsol's_shift_eV": {"initial_state": 0.33, "final_state": -0.69}, "change_eV": {"HSE06": 0.36, "r²SCAN": 0.33, "PBEsol": 0.36}, "parts_of_PBEsol's_change_eV": {"initial_state": 0.41, "final_state": -0.05}}, {"atom": "Si113", "which": "bonded to the added B", "place": "0.8 Å into the Si₀.₇₅Ge₀.₂₅ from interface 1", "bonds_angstrom": {"B232": 2.072, "Si117": 2.352, "Si118": 2.363, "Ge105": 2.451}, "iao_charge": -0.03, "Si 2p shift, eV": {"HSE06": -0.12, "r²SCAN": -0.13, "PBEsol": -0.14}, "parts_of_PBEsol's_shift_eV": {"initial_state": -0.33, "final_state": 0.19}, "change_eV": {"HSE06": 0.07, "r²SCAN": 0.07, "PBEsol": 0.06}, "parts_of_PBEsol's_change_eV": {"initial_state": 0.02, "final_state": 0.04}}], "near_atoms_angstrom": {"B232": [0.0, 0.0, 0.0], "O228": [0.24, 1.18, 0.63], "O189": [0.31, -1.17, 0.61], "Si113": [-0.98, 0.02, -1.82], "Si157": [1.09, -2.55, 0.22], "Si154": [0.91, 2.64, 0.35], "O226": [2.38, -2.1, -0.61], "O227": [2.3, 2.32, -0.44], "Si118": [-2.28, 1.99, -1.98], "Si117": [-2.17, -1.99, -2.1], "O186": [0.19, -3.55, -0.68], "O197": [0.03, 3.62, -0.58], "Ge105": [0.46, 0.01, -3.8], "O193": [-3.17, 2.16, -0.6], "O222": [1.02, 3.4, 1.77], "O182": [1.53, -3.33, 1.56], "O205": [-3.11, -2.47, -0.83]}, "PBEsol's initial-state changes of the near atoms' lines, with no hole, eV": {"O228 1s": 0.41, "O189 1s": 0.32, "Si113 2p": 0.02, "Si157 2p": 0.15, "Si154 2p": 0.19, "O226 1s": 0.0, "O227 1s": 0.05, "Si118 2p": 0.0, "Si117 2p": -0.01, "O186 1s": 0.03, "O197 1s": 0.02, "Ge105 2p": -0.02, "O193 1s": -0.01, "O222 1s": 0.15, "O182 1s": 0.09, "O205 1s": -0.03}}], "agreement_of_the_functionals_on_the_changes": {"margin": 0.1, "all methods": {"on_each_atom's_sign": {"agree": 1, "disagree": 0, "too_close_to_tell": 1}, "on_each_pair's_order": {"agree": 1, "disagree": 0}}, "r²SCAN against HSE06": {"on_each_atom's_sign": {"agree": 1, "disagree": 0, "too_close_to_tell": 1}, "on_each_pair's_order": {"agree": 1, "disagree": 0}, "mean_difference": -0.015, "mean_absolute_difference_as_percent_of_the_mean_size": 7.0, "mean_absolute_difference_in_changes_between_atoms_as_percent_of_their_mean_size": 10.3}, "PBEsol against HSE06": {"on_each_atom's_sign": {"agree": 1, "disagree": 0, "too_close_to_tell": 1}, "on_each_pair's_order": {"agree": 1, "disagree": 0}, "mean_difference": -0.005, "mean_absolute_difference_as_percent_of_the_mean_size": 2.3, "mean_absolute_difference_in_changes_between_atoms_as_percent_of_their_mean_size": 3.4}}, "median minutes for one hole on 32 CPUs, with each functional starting from the last one's orbitals": {"PBEsol": 3.9, "r²SCAN": 5.2, "HSE06": 23.6}, "run_times": ["single points of the ground state in VASP, in PBEsol, then r²SCAN, then HSE06, 2 runs (230 to 231 atoms): 2,427 to 2,799 s each on 32 vCPUs (AMD EPYC, Intel Xeon).", "single points with a core hole in VASP, in PBEsol, then r²SCAN, then HSE06, 12 runs (230 to 231 atoms): 1,481 to 4,010 s each on 32 vCPUs (AMD EPYC, Intel Xeon)."]}